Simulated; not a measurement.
{"formula": "LaAl(BO3)2", "space_group": "R-3", "property": "lattice thermal conductivity", "of": {"temperature_K": 600}, "method": {"name": "the phonons' Boltzmann equation with three-phonon, four-phonon and isotope scattering, and wave-like tunnelling between branches, on forces from r²SCAN", "program": "The DFT code, phono3py 4.13 and FourPhonon 1.3, with our own scripts for the force constants", "known_error": "In our test of r²SCAN near 300 K on 7 crystals with such strongly damped phonons, it was typically a factor of 1.4 from the measured value, and mostly too low."}, "notes": ["The crystal is taken as perfectly ordered, and any mixing of its elements on one kind of site, as in a solid solution, would usually lower the conductivity, and greatly if their masses differ widely.", "The conductivity is a mean over directions, for the perfect lattice as it is at 0 K, whether or not that survives to this temperature.", "The force constants were fitted to the forces in 142 randomly displaced supercells, with Born charges found by perturbation theory with r²SCAN.", "The strongest bonds set the cubic forces' share, which says little of a loosely held atom.", "The carriers' medians are weighted by the heat that each mode carries, and that of the free path needn't be the product of the other two. These medians follow whichever modes still carry the heat, so more scattering can raise them.", "Branches are counted from the lowest at each wavevector.", "The phonons' mesh has 1,089 wavevectors, and a listed mode's share of the heat is that of all its equivalent wavevectors together. The modes nearest Γ also stand for the longer waves that the mesh misses, so their shares, and those of the lowest frequencies, depend on the mesh. The four-phonon rates are sampled at random, so the lifetime and share of a mode that is scattered mostly that way can be far off.", "Tunnelling between branches is in the conductivity, and is left out of the shares of the heat and of the medians.", "Wavevectors q are in the reciprocal axes of the conventional cell.", "The remaining notes are on the crystal's structure and ground state.", "The gap in r²SCAN is typically 20 to 30% too narrow, by our tests."], "caution": "Some of these results are doubtful; see the notes after them.", "values": {"conductivity_W_per_m_K": 3.1, "conductivity_by_axis_W_per_m_K": {"a": 3.6, "b": 3.6, "c": 2.1}, "isotopically_pure_conductivity_W_per_m_K": 3.1, "conductivity_in_100_nm_grains_W_per_m_K": 2.7, "conductivity_by_axis_within_one_100_nm_grain_W_per_m_K": {"a": 3.2, "b": 3.2, "c": 1.7}, "frequency_below_which_heat_is_carried_in_100_nm_grains_cm-1": {"50%": 96, "90%": 429}, "percent_of_heat_by_the_lowest_three_branches_in_100_nm_grains": 52, "lattice_thermal_diffusivity_mm2_per_s": 0.93, "isochoric_heat_capacity_MJ_per_m3_K": 3.3, "heat_carriers": {"median_free_path_nm": 3.4, "median_speed_km_per_s": 3.2, "median_lifetime_ps": 1.5, "percent_of_heat_capacity_that_carries_half_the_heat": 1.8}, "frequency_below_which_heat_is_carried_cm-1": {"50%": 73, "90%": 379}, "percent_of_heat_by_frequency_cm-1": {"0 to 100": 58, "100 to 200": 16, "200 to 300": 10, "300 to 400": 7, "400 to 500": 4, "500 to 600": 1, "over 600": 5}, "percent_of_heat_by_branch": {"1": 18, "2": 22, "3": 19, "4": 6, "5": 5, "6": 5, "7 to 30": 25}, "modes_that_carry_the_most_heat": [{"branch": 3, "at": "q = (1/11, 0, 0)", "equivalent_wavevectors": 6, "frequency_cm-1": 62, "speed_km_per_s": 7.9, "lifetime_ps": 7.4, "percent_of_heat": 7.4}, {"branch": 2, "at": "q = (1/11, 0, 0)", "equivalent_wavevectors": 6, "frequency_cm-1": 37, "speed_km_per_s": 4.8, "lifetime_ps": 10, "percent_of_heat": 3.8}, {"branch": 2, "at": "q = (1/11, 0, 1/3)", "equivalent_wavevectors": 6, "frequency_cm-1": 37, "speed_km_per_s": 3.9, "lifetime_ps": 16, "percent_of_heat": 3.4}, {"branch": 3, "at": "q = (0, 0, 1/3)", "equivalent_wavevectors": 2, "frequency_cm-1": 43, "speed_km_per_s": 6.1, "lifetime_ps": 15, "percent_of_heat": 3.2}, {"branch": 2, "at": "q = (0, 1/11, 1/3)", "equivalent_wavevectors": 6, "frequency_cm-1": 42, "speed_km_per_s": 5.3, "lifetime_ps": 7.6, "percent_of_heat": 3.1}, {"branch": 3, "at": "q = (1/11, 0, 1/3)", "equivalent_wavevectors": 6, "frequency_cm-1": 73, "speed_km_per_s": 6.5, "lifetime_ps": 3.8, "percent_of_heat": 2.3}, {"branch": 3, "at": "q = (0, 1/11, 1/3)", "equivalent_wavevectors": 6, "frequency_cm-1": 67, "speed_km_per_s": 6.3, "lifetime_ps": 4.0, "percent_of_heat": 2.2}, {"branch": 1, "at": "q = (0, 1/11, 1/3)", "equivalent_wavevectors": 6, "frequency_cm-1": 38, "speed_km_per_s": 4.2, "lifetime_ps": 8.8, "percent_of_heat": 2.1}], "heat_capacity_weighted_anharmonic_linewidth_percent_of_frequency": 5.0, "cubic_forces_at_classical_thermal_displacements_percent_of_harmonic": 18, "four_phonon_percent_of_heat_carrying_phonons_scattering": 15, "tunnelling_percent_of_conductivity": 22}, "structure": {"cell": {"a": 4.804, "c": 15.83}, "sites": [["La", "3a", 0, 0, 0], ["Al", "3b", 0, 0, 0.5], ["B", "6c", 0, 0, 0.2341], ["O", "18f", 0.0205, 0.4199, 0.9046]], "relaxed_in": "r²SCAN", "starting_structure": "a calculated one from the Alexandria database"}, "ground_state": {"method": "r²SCAN", "program": "dft", "energy_above_hull_meV_per_atom": 10, "magnetic_order": "none"}, "notes_on_the_results": {"notes": ["The conductivity would be 16% higher without four-phonon scattering, and 1% lower in the relaxation-time approximation.", "Our own correction for the longest sound waves, which phono3py's mesh samples poorly, gives 10% of the conductivity.", "The grains' walls are taken to scatter every phonon. The conductivity in grains includes 0.67 W/(m K) of tunnelling, which was calculated again with the walls' scattering added to the modes' widths. The values by axis within one grain include tunnelling.", "Tunnelling isn't calculated again for the mean values without four-phonon scattering and with one isotope of each element, but is held at 0.67 W/(m K).", "By the fitted force constants, the lowest optical mode at Γ is 110 cm⁻¹, moving the atoms mostly perpendicular to c, with 47% of its kinetic energy on La and 41% on O; and the lowest mode of the waves that double the cell, at q = (0, 1/2, 1), is 38 cm⁻¹, moving the atoms mostly perpendicular to c, with 68% of its kinetic energy on La and 25% on O. Under 40 cm⁻¹ the fit can be off by tens of cm⁻¹, and can hide a weak instability. A mode can be low because its atoms are heavy, so these shares needn't show which atom is held most loosely.", "At 600 K its phonons are strongly damped. Heat then also shifts their frequencies, which is left out, and can change the value by a third or more.", "A separate calculation of its harmonic spectrum, by frozen waves, found no imaginary mode at its own wavevectors."]}, "run_times": {"this_property": ["Drawing of randomly displaced supercells: 1 s on 4 vCPUs (AMD EPYC).", "r²SCAN single point, 140 runs: from 6 s (30 atoms, 6 k-points) to 20 s (50 atoms, 2×2×2 k-mesh) on 4 vCPUs (AMD EPYC), summing to 31 min.", "r²SCAN single point, 6 runs (50 atoms, 12 k-points): 6 to 12 s each on 16 vCPUs (AMD EPYC), summing to 58 s.", "r²SCAN DFPT permittivity and Born charges with their ground state (10 atoms, 98 k-points, further k-points of its own for the field's response): 7 s on 16 vCPUs (AMD EPYC).", "phono3py and FourPhonon, phonon Boltzmann transport with three-phonon scattering and randomly sampled four-phonon processes, after a fit of force constants to given forces (10 atoms, 1,089 three-phonon q-points): 3.5 min on 16 vCPUs (Intel Xeon).", "Together these used 3.3 vCPU-hours."]}}